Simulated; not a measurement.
{"formula": "Ca3Pd2Ga2", "space_group": "Pbcm", "property": "plasma frequency and Fermi velocity", "method": {"name": "r²SCAN", "program": "The DFT code and BoltzTraP2 26.3.1", "known_error": "In our tests on 28 metals, its plasma frequencies missed the measured ones by 13% in the median and were mostly too high, most of all in the magnets Fe and FeSn, at 1.7 and 2.6 times the measured."}, "notes": ["BoltzTraP2 interpolated the bands from 1080 irreducible k-points. The sums over the Fermi surface are at 300 K, without spin–orbit coupling. The plasma frequency is Drude's, unscreened. All electrons are taken to have one mean free path λ, which isn't calculated. Correlations that make electrons heavier are left out."], "structure": {"cell": {"a": 5.777, "b": 7.904, "c": 13.84}, "sites": [["Ca", "4d", 0.1365, 0.2436, 0.25], ["Ca", "8e", 0.3591, 0.6064, 0.5992], ["Pd", "8e", 0.1323, 0.5321, 0.0916], ["Ga", "4c", 0.1276, 0.25, 0], ["Ga", "4d", 0.3506, 0.5937, 0.25]], "relaxed_in": "r²SCAN", "starting_structure": "a calculated one from the Materials Project"}, "values": {"plasma_frequency_eV": 2.22, "rms_fermi_velocity_1e5_m_per_s": 3.25, "resistivity_times_mean_free_path_1e-16_ohm_m2": 35.7, "lowest_plasma_frequency_eV": 1.45, "highest_plasma_frequency_eV": 2.92, "resistivity_times_mean_free_path_along_best_axis_1e-16_ohm_m2": 23.1, "resistivity_times_mean_free_path_along_worst_axis_1e-16_ohm_m2": 64.6}, "ground_state": {"method": "r²SCAN", "program": "dft", "energy_above_hull_meV_per_atom": 0, "magnetic_order": "none"}, "notes_on_the_results": {"notes": ["The plasma frequency is 2.92 eV along b, 2.04 along c and 1.45 along a, with a root mean square of 2.22. On their own k-mesh, these sums have 0.40 states per eV and atom at the Fermi level.", "The resistivity times λ is 23.1 × 10⁻¹⁶ Ω m² along b, 39.5 along c and 64.6 along a, with a harmonic mean of 35.7."]}, "run_times": {"this_property": ["r²SCAN single point with band energies, 10 runs (28 atoms, 105 k-points): from 29 s (bands at 30 k-points) to 2.5 min (bands at 540 k-points) on 16 vCPUs (AMD EPYC), summing to 16 min.", "BoltzTraP2, band interpolation and Boltzmann transport, 5 runs (28 atoms, 10 bands): from 2 s (30 irreducible k-points) to 9 s (1,080 irreducible k-points) on 4 vCPUs (AMD EPYC), summing to 18 s.", "Together these used 4.3 vCPU-hours."]}}